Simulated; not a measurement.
{"formula": "YPdGe", "space_group": "Imm2", "property": "surface energy and work function", "of": {"face": "(0 1 0)", "terminations": ["half a plane of Y, with Pd at 1.33 Å beneath it as cut", "half a plane of Y, with PdGe at 1.43 Å beneath it as cut"]}, "method": {"name": "r²SCAN on a slab", "program": "dft", "known_error": "In our r²SCAN tests, work functions were 0.2 eV too low on average and up to 0.7 (37 faces of 16 crystals), and five elements' mean surface energies within 21% of measurement; compounds' are untested."}, "notes": ["The surface stress is rough: in our test on one face of a metal, it went from 0.8 to 1.9 N/m with the mesh and the thickness.", "The cut leaves half of one plane on each side, and a face that ends in a whole plane can have very different values.", "The cut breaks 18.1 Y–Ge (3.14 to 3.26 Å), 18.1 Y–Pd (2.96 to 3.05 Å), 6.0 Pd–Ge (2.77 to 2.92 Å) and 6.0 Y–Y (3.55 to 3.57 Å) bonds per nm², for the two new faces together.", "The slab's two sides differ, so its energy and stress are their means, and any pair of numbers is in the order of the terminations.", "The slab is bare and stoichiometric. A learned potential (PET-OMat) chose its cut and starting positions, from which r²SCAN relaxed it, with its middle held. A reconstruction may have been missed, and no other thickness was tried."], "structure": {"cell": {"a": 4.379, "b": 21.073, "c": 7.587}, "sites": [["Y", "2a", 0, 0, 0], ["Y", "2b", 0, 0.5, 0.0838], ["Y", "4d", 0, 0.1665, 0.0839], ["Y", "4d", 0, 0.3327, 0.0083], ["Pd", "4d", 0, 0.0719, 0.3725], ["Pd", "4d", 0, 0.233, 0.7164], ["Pd", "4d", 0, 0.396, 0.3768], ["Ge", "4d", 0, 0.0944, 0.7044], ["Ge", "4d", 0, 0.2647, 0.3872], ["Ge", "4d", 0, 0.4356, 0.7038]], "relaxed_in": "r²SCAN", "starting_structure": "a calculated one from the Materials Project", "slab": {"atoms": 36, "thickness_A": 10.5, "surface_cell": {"a": 7.59, "b": 8.76, "gamma": 90.0}}}, "values": {"mean_surface_energy_J_per_m2": 1.5, "work_function_eV": [2.38, 2.52], "mean_tensile_surface_stress_averaged_over_directions_N_per_m": 0.8, "outer_atoms_move_out_from_slab_middle_A": [{"Y": -0.31}, {"Y": -0.28}]}, "ground_state": {"method": "r²SCAN", "program": "dft", "energy_above_hull_meV_per_atom": 0, "magnetic_order": "none"}, "notes_on_the_results": {"notes": ["Another cut of this face gives 1.53 J/m², as the mean of its two sides."]}, "run_times": {"this_property": ["The learned potential PET-OMat, first guess at the structure, which DFT may not use (18 atoms): 9 s on 4 vCPUs (AMD EPYC).", "The learned potential PET-OMat, screening and relaxations of candidate slabs, 3 runs (at most 112 atoms): from 44 s (1 face) to 3.5 min (15 faces) on 16 vCPUs, summing to 5.0 min.", "r²SCAN relaxation in a fixed cell (36 atoms, 27 k-points, cell with vacuum, 5 steps): 75 s on 16 vCPUs (AMD EPYC).", "r²SCAN single point, 3 runs: from 92 s (18 atoms, 728 k-points) to 2.6 min (18 atoms, 676 k-points) on 16 vCPUs (AMD EPYC), summing to 6.2 min.", "r²SCAN relaxation in a fixed cell, 3 runs (cell with vacuum): from 35 s (18 atoms, 45 k-points, 5 steps) to 2.0 min (90 atoms, 10 k-points, 5 steps) on 16 vCPUs (AMD EPYC), summing to 3.4 min.", "r²SCAN single point, 5 runs: from 37 s (36 atoms, 56 k-points, cell with vacuum) to 3.7 min (90 atoms, 24 k-points, cell with vacuum) on 16 vCPUs (AMD EPYC), summing to 9.5 min.", "Together these used 6.8 vCPU-hours.", "These runs were for 4 cuts of its faces together."]}}